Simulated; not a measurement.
{"formula": "SrAs3", "space_group": "C2/m", "property": "Bader charges", "method": {"name": "r²SCAN+rVV10, with Bader's analysis of the density", "program": "our DFT code", "known_error": "In our tests on over 100 crystals, our DFT code's and VASP's mean charges of an element differed by 0.01 e in the median, and by about 0.3 e at most, in perchlorates, where our DFT code's match a calculation with all the electrons."}, "notes": ["Sites are numbered by element in the order of the structure's list, and are given only where an element's atoms differ by 0.05 e or more.", "A Bader charge is not an oxidation state: in a salt it's usually smaller, and in an alloy it also counts how the atoms share the space.", "Our own script averages the atoms' charges, and gives any maximum of the density on a bond between two like atoms of a non-metal or metalloid to those atoms.", "The remaining notes are on the crystal's structure and ground state.", "A crystal with this formula and space group has been made, but this one began from another, predicted structure, and needn't have the same arrangement of atoms."], "caution": "The crystal's structure or ground state is in some doubt; see the notes after the results.", "values": {"mean_charges_e": {"Sr": 1.44, "As": -0.48}, "charges_of_unlike_sites_e": {"As1": -0.16, "As2": -0.13, "As3": -0.67, "As4": -0.63}, "mean_basin_volumes_Å3": {"Sr": 19.7, "As": 27.1}}, "structure": {"cell": {"a": 11.94, "b": 7.803, "c": 8.893, "beta": 102.6}, "sites": [["Sr", "4i", 0.0354, 0, 0.2416], ["Sr", "4i", 0.2931, 0, 0.7297], ["As", "4i", 0.3138, 0, 0.3356], ["As", "4i", 0.4289, 0, 0.1385], ["As", "8j", 0.1041, 0.2517, 0.518], ["As", "8j", 0.1466, 0.2364, 0.9944]], "relaxed_in": "r²SCAN+rVV10", "starting_structure": "a guess, made by putting other elements into another crystal's structure, and relaxing or resizing it with learned potentials"}, "ground_state": {"method": "r²SCAN+rVV10", "program": "our DFT code", "energy_above_hull_meV_per_atom": 19, "magnetic_order": "none"}, "notes_on_the_results": {"notes": ["The remaining notes are on the crystal's structure and ground state.", "The crystal lies 19 meV per atom above another structure of this formula, one from the Materials Project in space group C2/m too but with its atoms arranged differently.", "In r²SCAN+rVV10, a gap as narrow as this crystal's is often half the real one, or less."]}, "run_times": {"this_property": ["Our DFT code, r²SCAN+rVV10 single point with Bader charges (16 atoms, 128 k-points): 20 s on 16 vCPUs (AMD EPYC)."]}}